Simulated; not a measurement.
{"formula": "Cs2Te2", "space_group": "Pbam", "property": "self-trapping of a carrier as a small polaron", "of": {"carrier": "hole"}, "method": {"name": "r²SCAN+rVV10 supercell at one k-point, searched from several distortions in PBEsol, with the carrier's self-interaction avoided by taking its energy from an orbital of the distorted, neutral cell and its forces from a run with a twentieth of it, and corrected for the cell's size", "program": "VASP 6.6.1, with our DFT code for the permittivities, and pydefect 0.10.1 for the correction", "known_error": "In 34 cases in oxides and halides, of which only three were free holes, it agreed with measurement on whether a carrier traps itself."}, "notes": ["A starting distortion around a single atom was calculated for Te, and for no other element.", "The values leave out spin–orbit coupling.", "The remaining notes are on the crystal's structure and ground state.", "The gap in r²SCAN+rVV10 is typically 20 to 30% too narrow, by our tests."], "caution": "The crystal's structure or ground state is in some doubt; see the notes after the results.", "values": {"trapping_energy_eV": 0.0}, "structure": {"cell": {"a": 6.075, "b": 11.538, "c": 4.993}, "sites": [["Cs", "4g", 0.1645, 0.1379, 0], ["Te", "4h", 0.1374, 0.4024, 0.5]], "relaxed_in": "r²SCAN+rVV10", "starting_structure": "a calculated one from the Materials Project"}, "ground_state": {"method": "r²SCAN+rVV10", "program": "our DFT code", "energy_above_hull_meV_per_atom": 0, "magnetic_order": "none"}, "notes_on_the_results": {"notes": ["The supercell has 48 atoms, and its images lie 12.1 Å apart. In that cell, at one mean-value k-point, away from Γ, VASP relaxed four starting distortions with PBEsol, and then with r²SCAN+rVV10 the two lowest that stayed localised. In r²SCAN+rVV10, at that k-point, the undistorted cell's highest filled orbital is 98% on Te, counting only what lies within spheres about the atoms.", "No self-trapped hole was found. Held on a bonded pair of Te that were 2.79 Å apart, it costs 0.10 eV more than a free hole at the valence-band top, and is on the verge of spreading out. So the trapping energy is given as 0, though that cost is within this method's error. A large polaron, wider than the cell, isn't ruled out.", "The remaining notes are on the crystal's structure and ground state.", "Only estimates put some other structures of this formula higher, so one may still be lower. They rest on stored DFT results in our DFT code's r²SCAN and VASP's r²SCAN, shifted by a fit to the scale of our DFT code's r²SCAN+rVV10. Only the shift depends on structures that a learned potential relaxed."]}, "run_times": {"this_property": ["Our DFT code, r²SCAN single point, 2 runs (8 atoms): 5 s (24 k-points) and 7 s (120 k-points) on 4 vCPUs (AMD EPYC 9R45).", "Our DFT code, r²SCAN single point with band energies, 3 runs (8 atoms, 24 k-points): from 5 s (bands at 17 k-points) to 22 s (bands at 71 k-points) on 4 vCPUs, summing to 48 s.", "Our DFT code, r²SCAN DFPT Γ-point phonons, permittivity and Born charges with their ground state (8 atoms, 64 k-points, further k-points of its own for the field's response): 3.8 min on 4 vCPUs (Intel Xeon 6975P-C).", "pydefect, finite-size charge corrections, 6 runs: 2 to 3 s each on 4 vCPUs (Intel Xeon), summing to 13 s."]}}